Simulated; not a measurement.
{"formula": "NaLi2Ni(CO3)(PO4)", "space_group": "P2_1", "property": "electric field gradients and quadrupole couplings", "method": {"name": "r²SCAN+U (U = 2.4 eV on Ni)", "program": "our DFT code", "known_error": "In our tests on 74 crystals, none a known magnet or with a U, 83 quadrupole couplings lay typically 10% from the measured ones, but small ones can be far off, and in four salts with nearly degenerate d orbitals Fe's Mössbauer splittings were mostly 1.6 to 3 times too large."}, "notes": ["The gradients are for atoms at rest. Vzz is the tensor's principal value of largest size. A coupling is the size of eQVzz/h, for the isotope's tabulated quadrupole moment Q (Stone, IAEA, INDC(NDS)-0833, 2021). A site's number counts its element's sites in the structure's order.", "The gradient at Ni is less sure than the known error says. In our repeats of gradients over 0.3 × 10²¹ V/m² that passed our other checks, our DFT code's and VASP's sizes differed by over a quarter at 17 of 48 sites of Ni and 12 of 44 of Ir, against 4% of all others.", "The gradients are those of the magnetic state, whose order, uneven filling of the orbitals or slight distortion can give a site a gradient or an asymmetry that the structure's symmetry forbids. Where it makes a site's atoms differ, the largest is given. An NQR line leaves out the hyperfine field of that order, which would split it.", "The remaining notes are on the crystal's structure and ground state.", "In our tests on oxides of divalent Mn or Ni, the gap in r²SCAN with a U was mostly too narrow, by up to 1.8 eV.", "r²SCAN+U can choose the wrong magnetic order, or give one to a crystal that really has none."], "caution": "Some of these results are doubtful; see the notes after them.", "structure": {"cell": {"a": 4.985, "b": 6.482, "c": 8.37, "beta": 95.05}, "sites": [["Na", "2a", 0.23, 0, 0.267], ["Li", "2a", 0.237, 0.5248, 0.2764], ["Li", "2a", 0.2897, 0.2501, 0.8977], ["Ni", "2a", 0.2898, 0.7695, 0.6651], ["C", "2a", 0.1854, 0.7586, 0.9533], ["P", "2a", 0.2275, 0.2649, 0.5888], ["O", "2a", 0.0094, 0.7827, 0.8316], ["O", "2a", 0.0817, 0.7414, 0.4431], ["O", "2a", 0.1084, 0.7338, 0.0937], ["O", "2a", 0.2945, 0.4533, 0.6984], ["O", "2a", 0.3429, 0.0822, 0.6923], ["O", "2a", 0.3494, 0.28, 0.4282], ["O", "2a", 0.4353, 0.7597, 0.9257]], "relaxed_in": "r²SCAN+U (U = 2.4 eV on Ni)", "starting_structure": "a calculated one from the Materials Project"}, "values": {"sites": {"Na": {"Vzz_1e21_V_per_m2": 1.16, "asymmetry": 0.92, "Vzz_axis": "at 74° to its shortest bond (to O)", "isotope": "23Na", "quadrupole_coupling_size_MHz": 2.91, "highest_NQR_line_MHz": 1.64}, "Li1": {"Vzz_1e21_V_per_m2": 0.109, "asymmetry": 0.73, "isotope": "7Li", "quadrupole_coupling_size_MHz": 0.105, "highest_NQR_line_MHz": 0.057}, "Li2": {"Vzz_1e21_V_per_m2": -0.176, "asymmetry": 0.72, "isotope": "7Li", "quadrupole_coupling_size_MHz": 0.17, "highest_NQR_line_MHz": 0.092}, "Ni": {"Vzz_1e21_V_per_m2": 3.2, "asymmetry": 0.25, "isotope": "61Ni", "quadrupole_coupling_size_MHz": 12.5, "highest_NQR_line_MHz": 6.33}, "C": {"Vzz_1e21_V_per_m2": 2.99, "asymmetry": 0.06}, "P": {"Vzz_1e21_V_per_m2": 0.58, "asymmetry": 0.66}, "O1": {"Vzz_1e21_V_per_m2": 11.5, "asymmetry": 0.52, "isotope": "17O", "quadrupole_coupling_size_MHz": 7.11, "highest_NQR_line_MHz": 2.04}, "O2": {"Vzz_1e21_V_per_m2": 8.57, "asymmetry": 0.4, "isotope": "17O", "quadrupole_coupling_size_MHz": 5.31, "highest_NQR_line_MHz": 1.55}, "O3": {"Vzz_1e21_V_per_m2": 12.0, "asymmetry": 0.89, "isotope": "17O", "quadrupole_coupling_size_MHz": 7.4, "highest_NQR_line_MHz": 1.99}, "O4": {"Vzz_1e21_V_per_m2": 8.58, "asymmetry": 0.26, "isotope": "17O", "quadrupole_coupling_size_MHz": 5.31, "highest_NQR_line_MHz": 1.57}, "O5": {"Vzz_1e21_V_per_m2": 8.44, "asymmetry": 0.32, "isotope": "17O", "quadrupole_coupling_size_MHz": 5.22, "highest_NQR_line_MHz": 1.54}, "O6": {"Vzz_1e21_V_per_m2": 9.45, "asymmetry": 0.15, "isotope": "17O", "quadrupole_coupling_size_MHz": 5.85, "highest_NQR_line_MHz": 1.75}, "O7": {"Vzz_1e21_V_per_m2": 11.3, "asymmetry": 0.63, "isotope": "17O", "quadrupole_coupling_size_MHz": 7.02, "highest_NQR_line_MHz": 1.97}}}, "ground_state": {"method": "r²SCAN+U", "program": "our DFT code", "energy_above_hull_meV_per_atom": 34, "magnetic_order": "antiferromagnetic"}, "notes_on_the_results": {"notes": ["Where the asymmetry is near 1, Vzz's sign and axis say little."]}, "run_times": {"this_property": ["Our DFT code, r²SCAN+U single point with electric field gradients (52 atoms, 72 k-points, spin-polarised): 3.8 min on 16 vCPUs (Intel Xeon)."]}}